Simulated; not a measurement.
{"material": "Pm-3m ZrIr₃(100) on Fm-3m TiC(100)", "family": "joints between two conductors", "design": {"substrate": "TiC", "film": "ZrIr3", "fit": 1}, "method": "One abrupt interface between two stoichiometric slabs in vacuum, at 0 K, with the film strained to the substrate. Indices are on the axes of each space group's standard setting. Each crystal was relaxed beforehand in r²SCAN+rVV10 in VASP. The learned potential PET-MAD ranked its faces and endings, and with D3 chose the arrangement, and but for magnetic metals and some other magnets set the film's thinning and inner displacements and each slab's far face, which DFT holds as they are. r²SCAN+rVV10 in our DFT code (PAW, 480 eV, dipole correction) relaxed up to 6 Å on each side of the interface, and the same atoms of each slab alone, for up to three pairs of endings. The values are those of the pair with the highest work of separation less the cost of its two cuts, which is the potential's less what the bare slabs gain in DFT.", "check_against_measurements": {"summary": "The works were compared with published values for 30 pairs. The 6 pairs of solid elements, whose values rest on estimated surface energies, were 0.27 J/m² off (root mean square), but the 24 of a metal on a carbide, nitride or boride, mostly measured as liquid drops and then raised by 28% (the median by which the solid metals' calculated surface energies exceed their liquids' measured surface tensions), were 1.3 J/m² too high on average, and their differences hardly beat predicting none (1.15 against 1.26 J/m²). The work functions of 41 faces, nearly all of elements, were 0.31 eV off, and 0.11 eV too low on average. Works between other compounds, and the distance, are unchecked. About a fifth of the library was added after this comparison: most of its magnets, ordered alloys and semimetals, every crystal of over 24 atoms, and those with Pr, Nd or a noble gas.", "properties": {"work of separation": {"bar": "missed, with an error in a change of 1.18 J/m², against a bar of 0.45 and 1.44 for predicting no change", "least_change_taken_as_resolved": "1.45 J/m²"}, "contact potential": {"bar": "missed, with an error in a change of 0.41 eV, against a bar of 0.30 and 0.82 for predicting no change", "least_change_taken_as_resolved": "0.45 eV"}}}, "warnings": ["Nothing tests how far the two crystals would react in time, or whether this interface could be grown. Other faces, endings or oxygen contents can give very different values."], "substrate": {"formula": "TiC", "space_group": "Fm-3m", "lattice_lengths_A": [4.326, 4.326, 4.326], "face": "(100)", "cells_in_the_ending": 1, "outer_planes_before_relaxing": "TiC, TiC at 2.2 Å", "on_the_relaxed_bare_face": "each element's outermost atom lies at a depth of 0.0 Å for C and 0.1 Å for Ti", "bare_work_function_eV": 4.63}, "film": {"formula": "ZrIr3", "space_group": "Pm-3m", "lattice_lengths_A": [3.943, 3.943, 3.943], "face": "(100)", "cells_in_the_ending": 1, "outer_planes_before_relaxing": "Ir₂, ZrIr at 2.0 Å", "on_the_relaxed_bare_face": "each element's outermost atom lies at a depth of 0.0 Å for Ir and 1.9 Å for Zr", "note": "The lattice lengths are the unstrained crystal's, and the bare levels the strained film's.", "bare_work_function_eV": 5.12}, "fit": "5 cells of ZrIr₃(100) on 8 of TiC(100), with [02-1] along [001], in 74.9 Å² and 156 atoms; the film is strained by −1.9% and −1.9% in the plane and +1.6% along its normal", "values": {"work_of_separation_J_per_m2": 3.9, "shortest_distance_across_A": 2.05, "contact_potential_eV": 0.5}, "standard_errors": {}, "definitions": {"work_of_separation_J_per_m2": "The energy to part the interface into two relaxed slabs, with the film still strained.", "shortest_distance_across_A": "The shortest distance between an atom of the substrate and one of the film.", "contact_potential_eV": "The film's work function less the substrate's, on the bare faces that join."}, "search": ["the learned potential PET-MAD, with D3's dispersion, relaxed 32 placings of 2 pairs of endings, and has a work of separation of 4.34 J/m² for this one", "TiC ends, before relaxing and in one cell of its face, in TiC, TiC at 2.2 Å", "ZrIr₃ ends, before relaxing and in one cell of its face, in Ir₂, ZrIr at 2.0 Å"], "other_endings": ["in the same DFT with ZrIr₃ ending in ZrIr, Ir₂ at 2.0 Å, which ranks 0.24 J/m² behind: contact potential +0.12 eV and work of separation 3.65 J/m², with a bare work function of 4.74 eV for ZrIr₃ and Ir–C nearest across (its joined cell's furthest atom, of C, moved 0.74 Å)"], "bonding": "shortest distance across 2.05 Å (Ir–C, the film's atom first); contacts within 1.17 times their covalent radii and 0.7 Å of both atoms' shortest: Ir–C 18.7 per nm² at 2.05–2.33 Å, Ir–Ti 16.0 per nm² at 2.47–3.02 Å", "structure": {"cell_A": [[6.118, 6.118, 0.0], [-6.118, 6.118, 0.0], [0.0, 0.0, 36.0]], "symbols": "Ti C Ti C Ti C Ti C Ti C Ti C Ti C Ti C Ti C Ti C Ti C Ti C Ti C Ti C Ti C Ti C Ti C Ti C Ti C Ti C Ti C Ti C Ti C Ti C Ti C Ti C Ti C Ti C Ti C Ti C Ti C Ti C Ti C Ti C Ti C Ti C Ti C Ti C Ti C Ti C Ti C Ti C Ti C Ti C Ti C Ti C Ti C Ti C Zr Ir Ir Ir Zr Ir Ir Ir Zr Ir Ir Ir Zr Ir Ir Ir Zr Ir Ir Ir Zr Ir Ir Ir Zr Ir Ir Ir Zr Ir Ir Ir Zr Ir Ir Ir Zr Ir Ir Ir Zr Ir Ir Ir Zr Ir Ir Ir Zr Ir Ir Ir Zr Ir Ir Ir Zr Ir Ir Ir", "substrate_atoms": 96, "positions_from_the_learned_potential_A": [[-1.53, 4.59, 6.66], [3.06, 9.18, 6.56], [-3.06, 3.06, 8.75], [-1.53, 4.59, 8.73], [-1.53, 4.59, 10.89], [3.06, 9.18, 10.88], [3.05, 9.17, 13.04], [-1.53, 4.59, 13.06], [-1.53, 4.59, 15.1], [-3.05, 3.08, 15.24], [2.93, 9.17, 17.29], [-1.53, 4.59, 18.32], [-1.53, 7.65, 6.66], [-3.06, 6.12, 6.56], [-3.06, 6.12, 8.75], [-1.53, 7.65, 8.73], [-1.53, 7.65, 10.89], [-3.06, 6.12, 10.88], [-3.07, 6.13, 13.04], [-1.53, 7.64, 13.07], [-1.52, 7.64, 15.18], [-3.04, 6.11, 15.24], [-3.07, 6.25, 17.29], [-1.52, 7.65, 17.57], [1.53, 1.53, 6.66], [6.12, 6.12, 6.56], [-0.0, 0.0, 8.75], [1.53, 1.53, 8.73], [1.53, 1.53, 10.89], [-0.0, 12.23, 10.88], [-0.0, 0.0, 13.04], [-4.59, 7.65, 13.05], [-4.59, 7.65, 15.19], [0.0, 12.23, 15.2], [0.03, 12.16, 17.26], [-4.59, 7.65, 17.31], [1.53, 4.59, 6.66], [-0.0, 3.06, 6.56], [-0.0, 3.06, 8.75], [1.53, 4.59, 8.73], [1.53, 4.59, 10.89], [-0.0, 3.06, 10.88], [0.01, 3.05, 13.04], [1.53, 4.59, 13.07], [1.52, 4.58, 15.18], [-0.02, 3.07, 15.24], [0.01, 2.92, 17.29], [1.53, 4.58, 17.58], [1.53, 7.65, 6.66], [-0.0, 6.12, 6.56], [-0.0, 6.12, 8.75], [1.53, 7.65, 8.73], [1.53, 7.65, 10.89], [-0.0, 6.12, 10.88], [0.01, 6.13, 13.04], [1.53, 7.65, 13.05], [1.53, 7.65, 15.19], [-0.01, 6.09, 15.24], [0.13, 6.13, 17.29], [1.53, 7.65, 17.31], [1.53, 10.71, 6.66], [-0.0, 9.18, 6.56], [-0.0, 9.18, 8.75], [1.53, 10.71, 8.73], [-4.59, 4.59, 10.89], [-0.0, 9.18, 10.88], [0.0, 9.18, 13.04], [-4.59, 4.59, 13.07], [-4.58, 4.59, 15.19], [-0.0, 9.17, 15.2], [-0.07, 9.15, 17.26], [-4.59, 4.6, 17.58], [4.59, 4.59, 6.66], [3.06, 3.06, 6.56], [3.06, 3.06, 8.75], [4.59, 4.59, 8.73], [4.59, 4.59, 10.89], [-3.06, 9.18, 10.88], [3.06, 3.06, 13.04], [-1.53, 10.7, 13.05], [-1.53, 10.71, 15.18], [3.06, 3.06, 15.2], [3.03, 3.13, 17.26], [-1.53, 10.71, 17.33], [4.59, 7.65, 6.66], [3.06, 6.12, 6.56], [3.06, 6.12, 8.75], [4.59, 7.65, 8.73], [-1.53, 1.53, 10.89], [3.06, 6.12, 10.88], [3.06, 6.12, 13.04], [-1.53, 1.53, 13.07], [-1.53, 1.54, 15.19], [3.06, 6.12, 15.2], [3.13, 6.15, 17.26], [4.58, 7.65, 17.57], [2.14, 9.48, 29.44], [3.37, 7.03, 29.38], [-2.14, 2.76, 27.45], [1.53, 7.65, 27.45], [2.14, 9.49, 25.42], [3.36, 7.04, 25.45], [-2.14, 2.75, 23.44], [1.53, 7.65, 23.45], [2.15, 9.46, 21.47], [3.32, 7.03, 21.42], [-2.0, 2.74, 19.42], [1.53, 7.65, 19.35], [-0.3, 2.14, 29.44], [-5.2, 5.81, 29.38], [-4.59, 7.65, 27.45], [5.2, 6.42, 27.45], [-0.31, 2.14, 25.42], [-5.2, 5.81, 25.45], [1.53, 1.53, 23.45], [5.2, 6.43, 23.44], [-0.29, 2.15, 21.47], [-5.2, 5.86, 21.42], [-4.59, 7.65, 19.35], [5.15, 6.47, 19.5], [0.92, 5.81, 29.44], [2.15, 3.36, 29.38], [2.76, 5.2, 27.45], [0.31, 3.98, 27.45], [0.92, 5.82, 25.42], [2.14, 3.37, 25.45], [2.75, 5.2, 23.44], [0.31, 3.98, 23.44], [0.91, 5.84, 21.47], [2.15, 3.33, 21.42], [2.71, 5.14, 19.5], [0.32, 4.12, 19.42], [4.59, 4.59, 29.44], [-0.3, 8.26, 29.38], [0.31, 10.1, 27.45], [-2.14, 8.87, 27.45], [4.59, 4.59, 25.42], [-0.31, 8.26, 25.45], [0.31, 10.1, 23.44], [-2.13, 8.87, 23.44], [4.59, 4.59, 21.46], [-0.26, 8.26, 21.42], [0.35, 10.15, 19.5], [-2.08, 8.83, 19.5], [-2.75, 7.04, 29.44], [-1.53, 4.59, 29.38], [-0.92, 6.43, 27.45], [-3.36, 5.2, 27.45], [-2.75, 7.04, 25.42], [-1.53, 4.59, 25.45], [-0.92, 6.43, 23.44], [-3.36, 5.2, 23.44], [-2.77, 7.03, 21.47], [-1.53, 4.59, 21.43], [-1.06, 6.44, 19.42], [-3.37, 5.06, 19.42]], "relaxed_positions_A": [[-1.53, 4.59, 6.66], [3.06, 9.18, 6.56], [-3.06, 3.06, 8.75], [-1.53, 4.59, 8.73], [-1.53, 4.59, 10.89], [3.06, 9.18, 10.88], [3.05, 9.17, 13.03], [-1.53, 4.59, 13.06], [-1.53, 4.59, 15.09], [-3.05, 3.08, 15.23], [2.93, 9.18, 17.31], [-1.53, 4.59, 18.34], [-1.53, 7.65, 6.66], [-3.06, 6.12, 6.56], [-3.06, 6.12, 8.75], [-1.53, 7.65, 8.73], [-1.53, 7.65, 10.89], [-3.06, 6.12, 10.88], [-3.07, 6.12, 13.03], [-1.53, 7.65, 13.06], [-1.53, 7.64, 15.17], [-3.04, 6.11, 15.23], [-3.06, 6.25, 17.31], [-1.52, 7.66, 17.58], [1.53, 1.53, 6.66], [6.12, 6.12, 6.56], [-0.0, 0.0, 8.75], [1.53, 1.53, 8.73], [1.53, 1.53, 10.89], [-0.0, 12.23, 10.88], [0.0, 0.0, 13.04], [-4.59, 7.65, 13.05], [-4.59, 7.65, 15.19], [0.01, 12.23, 15.19], [0.04, 12.17, 17.28], [-4.59, 7.65, 17.33], [1.53, 4.59, 6.66], [-0.0, 3.06, 6.56], [-0.0, 3.06, 8.75], [1.53, 4.59, 8.73], [1.53, 4.59, 10.89], [-0.0, 3.06, 10.88], [0.01, 3.05, 13.03], [1.53, 4.59, 13.06], [1.52, 4.59, 15.17], [-0.02, 3.07, 15.23], [-0.0, 2.93, 17.31], [1.54, 4.58, 17.58], [1.53, 7.65, 6.66], [-0.0, 6.12, 6.56], [-0.0, 6.12, 8.75], [1.53, 7.65, 8.73], [1.53, 7.65, 10.89], [-0.0, 6.12, 10.88], [0.01, 6.13, 13.03], [1.53, 7.65, 13.05], [1.53, 7.65, 15.19], [-0.01, 6.1, 15.23], [0.13, 6.12, 17.31], [1.53, 7.65, 17.33], [1.53, 10.71, 6.66], [-0.0, 9.18, 6.56], [-0.0, 9.18, 8.75], [1.53, 10.71, 8.73], [-4.59, 4.59, 10.89], [-0.0, 9.18, 10.88], [0.0, 9.18, 13.04], [-4.59, 4.59, 13.06], [-4.58, 4.59, 15.17], [-0.0, 9.17, 15.19], [-0.06, 9.14, 17.28], [-4.6, 4.6, 17.58], [4.59, 4.59, 6.66], [3.06, 3.06, 6.56], [3.06, 3.06, 8.75], [4.59, 4.59, 8.73], [4.59, 4.59, 10.89], [-3.06, 9.18, 10.88], [3.06, 3.06, 13.04], [-1.53, 10.71, 13.05], [-1.53, 10.71, 15.16], [3.05, 3.06, 15.19], [3.02, 3.12, 17.28], [-1.53, 10.71, 17.33], [4.59, 7.65, 6.66], [3.06, 6.12, 6.56], [3.06, 6.12, 8.75], [4.59, 7.65, 8.73], [-1.53, 1.53, 10.89], [3.06, 6.12, 10.88], [3.05, 6.12, 13.04], [-1.53, 1.53, 13.06], [-1.53, 1.54, 15.17], [3.06, 6.12, 15.19], [3.12, 6.16, 17.28], [4.58, 7.63, 17.58], [2.14, 9.48, 29.51], [3.37, 7.03, 29.44], [-2.14, 2.75, 27.51], [1.53, 7.65, 27.51], [2.14, 9.48, 25.48], [3.37, 7.04, 25.52], [-2.14, 2.76, 23.49], [1.53, 7.65, 23.51], [2.14, 9.46, 21.51], [3.32, 7.03, 21.47], [-1.98, 2.74, 19.44], [1.53, 7.65, 19.38], [-0.3, 2.14, 29.51], [-5.19, 5.81, 29.44], [-4.58, 7.65, 27.51], [5.21, 6.42, 27.51], [-0.31, 2.14, 25.48], [-5.2, 5.81, 25.52], [1.53, 1.53, 23.51], [5.2, 6.43, 23.49], [-0.28, 2.14, 21.51], [-5.2, 5.85, 21.47], [-4.59, 7.65, 19.38], [5.12, 6.46, 19.52], [0.92, 5.81, 29.51], [2.15, 3.36, 29.44], [2.76, 5.2, 27.51], [0.31, 3.97, 27.51], [0.92, 5.81, 25.48], [2.14, 3.37, 25.52], [2.75, 5.2, 23.49], [0.3, 3.98, 23.49], [0.93, 5.84, 21.51], [2.15, 3.32, 21.47], [2.72, 5.12, 19.52], [0.32, 4.14, 19.44], [4.59, 4.59, 29.51], [-0.3, 8.26, 29.44], [0.31, 10.09, 27.51], [-2.14, 8.87, 27.51], [4.59, 4.59, 25.48], [-0.3, 8.26, 25.52], [0.31, 10.1, 23.49], [-2.14, 8.87, 23.49], [4.59, 4.59, 21.5], [-0.26, 8.26, 21.47], [0.35, 10.18, 19.52], [-2.05, 8.83, 19.52], [-2.75, 7.04, 29.51], [-1.52, 4.59, 29.44], [-0.91, 6.42, 27.51], [-3.36, 5.2, 27.51], [-2.75, 7.04, 25.48], [-1.53, 4.59, 25.52], [-0.92, 6.42, 23.49], [-3.36, 5.2, 23.49], [-2.78, 7.04, 21.51], [-1.53, 4.59, 21.46], [-1.08, 6.44, 19.44], [-3.38, 5.04, 19.44]], "largest_force_eV_per_A": 0.025}, "run_times": ["structure search with the learned potential PET-MAD and D3 (156 atoms): 263 s on 16 vCPUs (AMD EPYC).", "r²SCAN+rVV10 relaxation of a slab in our DFT code, 5 runs (60 to 156 atoms): 50 to 414 s each on 16 vCPUs (AMD EPYC, Intel Xeon).", "r²SCAN+rVV10 single point of a slab in our DFT code, 5 runs (60 to 156 atoms): 56 to 335 s each on 16 vCPUs (AMD EPYC)."]}